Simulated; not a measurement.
{"formula": "Sr2SnO2S2", "space_group": "C2/m", "property": "band gap", "method": {"name": "HSE06, without phonons or spin–orbit coupling, but for the values that name the coupling", "program": "dft", "known_error": "In our tests on 150 semiconductors to which it gave 1 to 4 eV, HSE06 missed the measured gap by 0.3 eV on average, and was up to about 1 eV too narrow in ionic ones."}, "notes": ["HSE06's band edges were sought on its k-mesh, at points where the ground state's bands lie at or near their edges, and where its own levels pointed to a narrower gap. So a place that symmetry doesn't fix is usually taken from those bands, and is only rough.", "The change that spin–orbit coupling makes to the gap is from HSE06 made self-consistent with it.", "Coordinates of k are in the reciprocal axes of the conventional cell."], "structure": {"cell": {"a": 12.135, "b": 3.831, "c": 7.023, "beta": 121.19}, "sites": [["Sr", "4i", 0.1881, 0, 0.7279], ["Sn", "2a", 0, 0, 0], ["O", "4i", 0.1811, 0, 0.075], ["S", "4i", 0.4455, 0, 0.7004]], "relaxed_in": "r²SCAN", "starting_structure": "a calculated one from the Alexandria database"}, "values": {"band_gap_eV": 3.48, "gap_type": "indirect", "valence_top_at": "near k = (0.1, 0.43, 0)", "conduction_bottom_at": "Γ", "least_direct_gap_eV": 3.68, "least_direct_gap_at": "zone-boundary point k = (0.5, 0.5, 0)", "band_gap_with_spin_orbit_eV": 3.48, "least_direct_gap_with_spin_orbit_eV": 3.69}, "ground_state": {"method": "r²SCAN", "program": "dft", "energy_above_hull_meV_per_atom": 65, "band_gap_eV": 2.91, "band_gap_with_spin_orbit_eV": 2.92, "magnetic_order": "none"}, "run_times": {"this_property": ["HSE06 single point with band energies, 2 runs (7 atoms): 9 s (36 k-points, bands at 1 k-point) and 10 s (72 k-points, bands at 5 k-points) on 16 vCPUs (AMD EPYC).", "HSE06+SOC single point with band energies (7 atoms, 36 k-points, bands at 1 k-point): 26 s on 16 vCPUs (AMD EPYC).", "Together these used 12 vCPU-minutes."]}}